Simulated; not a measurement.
{"material": "amorphous SiO₂/largely crystalline HfO₂ with an oxide layer of 50% Be and 50% Nb, at 10.9×10¹⁴ cations/cm²", "family": "thinner and thicker dipole layers between amorphous silica and largely crystalline hafnia", "design": {"dopant": "Nb", "codopant": "Be", "share": 50, "cations": 12}, "added_cations_1e14_per_cm2": {"Be": 5.44, "Nb": 5.44}, "method": "Learned potentials made this structure. NEP89 quenched the two films, and PET-MAD relaxed them, and then, with every mass set to 25 u, melted the middle of the stack at 5000 K, held it at 3200 K for 4.5 ps, cooled it to 1400 K in 9 ps and then to 100 K, and relaxed it. r²SCAN at 500 eV (PAW, Γ point, dipole correction) then relaxed it for up to 12 steps, towards 0.12 eV/Å. Atoms tagged 0 stayed where the potentials put them, and those tagged 2 moved as one body. The undoped stacks' and crystalline oxides' values were calculated beforehand in the DFT code, with the same PAW files. A threshold shift is the vacuum step of a blank, which is the same stack with a layer of HfO₂, less this stack's. The blank's layer has as many cations as this one. What HSE06 adds to the blank is taken from a blank with eight. No cell was tested for whether bonds still join the silica to the hafnia.", "check_against_measurements": "At this dose the method failed its check. With La, Al and Y, mean shifts from the blank were 0.37 V off, where predicting no shift gives 0.29, though the three came out in the measured order. From the stack with no layer, which wasn't the check's zero, they were 0.20 V off. The measured values were interpolated or scaled from other doses, and the other elements and quantities are unchecked at this one. No measured shift was compared for Be. No measured shift was compared for Nb.", "limits": "There is no silicon channel, gate metal or fixed charge, and the layer was put at the interface by hand. The potentials have no explicit long-range electrostatics. PET-MAD's energies favour large dipoles more than r²SCAN's do, so it probably exaggerates differences between layers. The slab's free faces can set its gap. The melt's height is fixed by an assumed volume for each oxide, which the added thickness mostly repeats.", "note": "This is one small glass. Its step scatters from glass to glass by 0.6 to 1.2 V, depending on the layer, so only the mean of many is a prediction. A state's shares are as the DFT code divides it among the atoms, and another division would give other shares.", "zero_of_the_shifts": "The blank only adds HfO₂ to HfO₂, which should shift nothing, yet its vacuum step lies 0.41 ± 0.05 V from that of the stack with no layer, for an unknown cause. So the zero of these shifts is unsure by about that much, and those from the blank were mostly more negative than the measured ones. This layer's mean shift is negative from the blank and positive from the stack with no layer, so the calculation doesn't show which way it moves a threshold.", "threshold_shift_of_all_cells_V": {"mean": -0.128, "standard_error": 0.07, "cells": 126, "mean_from_the_stack_with_no_layer": 0.292}, "r2SCAN": {"vacuum_step_hafnia_less_silica_eV": -0.771, "slab_gap_eV": 2.66, "highest_filled_state_shares": {"O": 0.95, "Si": 0.0, "Hf": 0.05, "Be": 0.0, "Nb": 0.0}, "lowest_empty_state_shares": {"O": 0.31, "Si": 0.01, "Hf": 0.02, "Be": 0.01, "Nb": 0.65}, "threshold_shift_V": 0.071, "largest_force_left_eV_per_angstrom": 0.093, "dopants": {"Be": {"effective_coordination_number": 3.18, "oxygen_bond_angstrom": 1.561, "share_of_its_oxygens_on_Si": 0.3, "share_of_its_oxygens_on_Hf": 0.5}, "Nb": {"effective_coordination_number": 4.65, "oxygen_bond_angstrom": 1.918, "share_of_its_oxygens_on_Si": 0.21, "share_of_its_oxygens_on_Hf": 0.5}}, "Si_O_Si_bridges": 43, "oxygens_on_one_Si": 11, "O_O_bonds": 0}, "structure_from_the_learned_potentials": {"cell_angstrom": [10.5, 10.5, 30.0], "elements": "O O O O O O Si Si O Si Si O Si Si O O O Si O O O O O Si O Si O O O O O O Si O O Si Si Si O Si O O O O Si O O O Si O O Si Si Si O Si O O O Si O Si O O O Si O O O Si O O O Hf O Hf O O Hf O O O O O Hf Hf O O O O O O Hf O Hf O O O O Hf O O O O O O Hf Hf Hf Hf O O Hf O O O Hf Hf O O O Hf O O O Hf Hf Hf O Hf O O O Hf Hf O O Hf O O O O O Hf Be Nb O Nb O O O O O Nb Be O O O O Be O O Be O O Be O Nb O O O Nb Nb O O O Be", "tags": "010010110101110000001111100001100101110110010101000011100010001111111111211221122212122212112112111122211112121122222122212122222121121112112111111111111111111111111111111111111", "positions_angstrom": [[6.141, 8.973, 7.507], [0.92, 5.784, 11.445], [9.391, 1.949, 9.267], [10.166, 5.298, 6.461], [5.345, 9.376, 13.857], [6.963, 2.756, 8.619], [8.32, 3.235, 9.413], [2.221, 7.578, 13.706], [1.742, 6.793, 5.689], [4.411, 10.325, 10.564], [8.683, 5.002, 7.067], [9.083, 0.083, 11.4], [10.247, 6.368, 12.47], [2.7, 0.002, 13.221], [5.403, 3.307, 6.662], [3.148, 7.397, 7.866], [1.824, 9.548, 8.19], [3.17, 6.574, 6.461], [3.683, 3.306, 8.639], [4.172, 9.455, 9.256], [7.652, 8.974, 12.794], [1.668, 3.327, 13.782], [3.931, 2.68, 17.125], [3.846, 2.818, 10.188], [3.445, 6.091, 10.274], [0.199, 6.823, 6.211], [8.494, 9.266, 6.783], [4.538, 7.1, 5.733], [6.724, 8.22, 5.212], [4.563, 1.379, 10.173], [3.322, 10.275, 11.768], [7.877, 6.436, 6.846], [0.592, 8.653, 8.777], [2.502, 2.741, 11.109], [10.077, 9.801, 9.26], [9.043, 0.39, 9.778], [7.42, 5.196, 11.631], [9.095, 9.692, 15.423], [7.638, 0.006, 9.021], [6.28, 9.813, 12.639], [10.367, 6.082, 16.382], [3.407, 5.007, 6.713], [8.854, 4.558, 8.64], [8.736, 6.079, 11.792], [5.357, 8.448, 6.15], [8.575, 2.574, 13.721], [4.016, 9.436, 6.492], [3.448, 1.036, 14.292], [8.147, 7.855, 6.001], [7.968, 3.675, 6.382], [6.979, 1.038, 6.674], [7.304, 10.127, 7.495], [1.386, 2.631, 12.274], [4.927, 5.435, 10.138], [9.946, 10.389, 16.563], [4.506, 4.257, 7.628], [0.11, 7.644, 7.613], [5.345, 5.358, 8.542], [9.791, 9.773, 13.958], [3.329, 9.028, 7.94], [9.567, 7.525, 5.233], [6.842, 2.643, 7.01], [7.877, 3.763, 10.914], [10.423, 2.91, 11.782], [5.746, 9.646, 11.152], [9.219, 9.33, 12.48], [4.807, 3.953, 10.825], [2.204, 9.206, 14.024], [6.242, 6.04, 10.881], [2.094, 6.776, 10.891], [10.067, 8.043, 12.06], [1.444, 1.074, 12.978], [10.362, 3.618, 24.786], [1.733, 1.329, 20.597], [10.292, 7.674, 20.789], [10.36, 10.308, 23.261], [5.111, 9.19, 22.974], [10.006, 7.907, 17.986], [5.612, 6.173, 19.417], [5.11, 6.468, 22.775], [5.111, 3.938, 22.965], [6.859, 3.619, 24.784], [1.025, 0.246, 18.862], [8.61, 9.193, 22.968], [5.167, 1.51, 20.717], [6.861, 5.057, 23.255], [10.363, 6.424, 24.726], [10.358, 1.175, 24.738], [6.955, 2.454, 20.661], [1.61, 9.188, 22.969], [2.073, 8.199, 19.591], [3.274, 5.377, 21.102], [1.61, 7.716, 24.358], [1.467, 2.672, 18.695], [6.686, 9.358, 19.494], [8.612, 3.943, 22.972], [6.697, 10.427, 21.182], [6.751, 9.516, 17.481], [6.843, 5.52, 20.947], [6.23, 8.862, 15.593], [5.118, 1.217, 22.777], [8.611, 6.471, 22.772], [3.358, 8.864, 24.788], [9.3, 2.35, 18.636], [7.751, 7.62, 19.466], [9.936, 4.859, 13.493], [8.494, 6.61, 17.394], [1.611, 2.469, 24.363], [10.361, 9.23, 19.524], [5.11, 7.717, 24.361], [6.171, 3.114, 15.181], [5.981, 6.908, 14.845], [10.363, 5.055, 23.255], [3.361, 6.422, 24.73], [1.615, 6.465, 22.772], [10.359, 8.866, 24.785], [3.361, 10.302, 23.26], [0.233, 1.531, 17.446], [6.86, 6.425, 24.729], [6.861, 8.866, 24.787], [8.612, 1.223, 22.777], [0.018, 3.921, 19.412], [1.613, 3.936, 22.968], [1.702, 1.495, 15.93], [3.362, 3.616, 24.785], [3.362, 5.054, 23.255], [8.61, 7.721, 24.357], [5.112, 2.471, 24.359], [3.363, 1.174, 24.73], [8.668, 1.471, 20.601], [1.607, 1.216, 22.78], [1.499, 5.293, 19.019], [7.734, 0.143, 15.217], [6.861, 10.308, 23.262], [8.69, 6.332, 20.69], [10.433, 2.563, 20.914], [6.57, 6.165, 17.731], [8.611, 2.47, 24.364], [0.01, 0.01, 21.17], [10.415, 5.182, 21.116], [6.865, 1.176, 24.737], [9.05, 5.321, 18.882], [5.018, 8.152, 19.448], [1.604, 6.493, 20.621], [1.928, 1.911, 14.441], [0.426, 4.673, 15.214], [4.623, 4.328, 19.112], [6.488, 5.085, 14.96], [6.428, 0.973, 12.824], [3.429, 2.661, 20.694], [1.299, 7.771, 9.915], [3.222, 6.765, 14.594], [2.67, 7.589, 12.151], [7.129, 1.753, 14.355], [5.969, 0.325, 17.501], [5.429, 0.548, 16.048], [10.235, 3.25, 16.042], [0.761, 6.793, 13.846], [1.922, 7.916, 16.918], [0.57, 7.282, 17.082], [2.075, 4.614, 16.228], [3.363, 0.187, 21.075], [3.674, 4.115, 20.331], [8.062, 5.261, 15.773], [3.355, 10.257, 17.626], [9.49, 3.474, 12.806], [3.751, 6.387, 18.2], [3.586, 1.071, 16.355], [8.329, 8.264, 15.779], [8.615, 10.264, 19.419], [4.571, 8.145, 16.459], [3.516, 4.62, 17.401], [3.283, 8.312, 18.052], [6.837, 4.807, 13.122], [5.591, 0.661, 18.924], [4.691, 5.168, 16.06], [4.413, 6.849, 15.48]]}, "structure_after_r2SCAN": {"cell_angstrom": [10.5, 10.5, 30.0], "elements": "O O O O O O Si Si O Si Si O Si Si O O O Si O O O O O Si O Si O O O O O O Si O O Si Si Si O Si O O O O Si O O O Si O O Si Si Si O Si O O O Si O Si O O O Si O O O Si O O O Hf O Hf O O Hf O O O O O Hf Hf O O O O O O Hf O Hf O O O O Hf O O O O O O Hf Hf Hf Hf O O Hf O O O Hf Hf O O O Hf O O O Hf Hf Hf O Hf O O O Hf Hf O O Hf O O O O O Hf Be Nb O Nb O O O O O Nb Be O O O O Be O O Be O O Be O Nb O O O Nb Nb O O O Be", "tags": "010010110101110000001111100001100101110110010101000011100010001111111111211221122212122212112112111122211112121122222122212122222121121112112111111111111111111111111111111111111", "positions_angstrom": [[6.141, 8.973, 7.507], [1.11, 5.835, 11.483], [9.391, 1.949, 9.267], [10.166, 5.298, 6.461], [5.46, 9.692, 13.885], [6.963, 2.756, 8.619], [8.316, 3.235, 9.414], [2.415, 7.767, 13.656], [1.742, 6.793, 5.689], [4.438, 10.373, 10.543], [8.683, 5.002, 7.067], [9.123, 0.123, 11.374], [10.367, 6.421, 12.42], [2.818, 0.199, 13.232], [5.403, 3.307, 6.662], [3.148, 7.397, 7.866], [1.824, 9.548, 8.19], [3.17, 6.574, 6.461], [3.683, 3.306, 8.639], [4.172, 9.455, 9.256], [7.708, 9.115, 12.839], [1.856, 3.584, 13.7], [4.158, 3.105, 17.12], [3.865, 2.864, 10.186], [3.56, 6.188, 10.282], [0.199, 6.823, 6.211], [8.494, 9.266, 6.783], [4.538, 7.1, 5.733], [6.724, 8.22, 5.212], [4.583, 1.423, 10.137], [3.362, 10.407, 11.76], [7.877, 6.436, 6.846], [0.592, 8.653, 8.777], [2.488, 2.825, 11.053], [10.077, 9.801, 9.26], [9.048, 0.399, 9.763], [7.588, 5.282, 11.526], [9.286, 10.005, 15.332], [7.638, 0.006, 9.021], [6.376, 10.024, 12.614], [10.649, 6.432, 16.323], [3.407, 5.007, 6.713], [8.854, 4.558, 8.64], [8.989, 6.039, 11.503], [5.357, 8.448, 6.15], [8.578, 2.813, 13.915], [4.016, 9.436, 6.492], [3.637, 1.263, 14.232], [8.147, 7.855, 6.001], [7.968, 3.675, 6.382], [6.979, 1.038, 6.674], [7.304, 10.127, 7.495], [1.433, 2.807, 12.278], [5.006, 5.47, 10.142], [10.138, 10.815, 16.397], [4.506, 4.257, 7.628], [0.11, 7.644, 7.613], [5.345, 5.358, 8.542], [9.965, 9.946, 13.864], [3.329, 9.028, 7.94], [9.567, 7.525, 5.233], [6.842, 2.643, 7.01], [7.849, 3.773, 10.886], [10.422, 3.046, 11.932], [5.788, 9.743, 11.159], [9.283, 9.412, 12.482], [4.832, 3.995, 10.831], [2.32, 9.386, 14.001], [6.354, 6.076, 10.808], [2.212, 6.866, 10.884], [10.074, 8.075, 12.114], [1.565, 1.285, 13.04], [10.767, 4.069, 24.675], [2.097, 1.698, 20.479], [10.7, 8.076, 20.706], [10.765, 10.759, 23.15], [5.515, 9.641, 22.862], [10.318, 8.3, 17.876], [5.848, 6.575, 19.493], [5.514, 6.919, 22.663], [5.516, 4.389, 22.853], [7.263, 4.07, 24.672], [1.333, 0.613, 18.721], [9.015, 9.644, 22.857], [5.548, 1.972, 20.607], [7.265, 5.508, 23.143], [10.768, 6.875, 24.615], [10.763, 1.626, 24.627], [7.322, 2.91, 20.59], [2.014, 9.639, 22.858], [2.404, 8.617, 19.517], [3.721, 5.848, 20.987], [2.014, 8.167, 24.247], [1.786, 3.055, 18.533], [7.038, 9.789, 19.372], [9.016, 4.394, 22.861], [7.095, 10.88, 21.057], [6.935, 9.868, 17.345], [7.236, 5.956, 20.882], [6.505, 9.07, 15.491], [5.523, 1.668, 22.666], [9.015, 6.922, 22.66], [3.762, 9.315, 24.677], [9.617, 2.797, 18.567], [8.226, 8.158, 19.467], [10.013, 5.094, 13.525], [8.776, 6.964, 17.338], [2.015, 2.92, 24.252], [10.653, 9.621, 19.423], [5.514, 8.168, 24.25], [6.044, 3.466, 14.874], [6.208, 7.164, 14.747], [10.767, 5.506, 23.144], [3.766, 6.873, 24.619], [2.019, 6.916, 22.661], [10.763, 9.316, 24.674], [3.765, 10.753, 23.149], [0.471, 1.893, 17.35], [7.264, 6.876, 24.618], [7.265, 9.317, 24.676], [9.016, 1.674, 22.666], [0.381, 4.304, 19.31], [2.017, 4.387, 22.857], [1.99, 1.871, 15.894], [3.766, 4.067, 24.674], [3.766, 5.505, 23.144], [9.014, 8.172, 24.245], [5.517, 2.922, 24.248], [3.768, 1.625, 24.618], [9.013, 1.893, 20.496], [2.011, 1.667, 22.669], [1.972, 5.618, 18.903], [7.873, 0.323, 15.046], [7.265, 10.76, 23.151], [9.078, 6.763, 20.592], [10.812, 2.977, 20.811], [6.878, 6.667, 17.865], [9.016, 2.921, 24.252], [0.373, 0.42, 21.052], [10.841, 5.606, 20.991], [7.27, 1.627, 24.626], [9.428, 5.731, 18.812], [5.36, 8.594, 19.411], [1.979, 6.914, 20.531], [2.158, 2.189, 14.381], [0.729, 5.035, 15.165], [4.964, 4.699, 19.058], [6.666, 5.329, 14.918], [6.59, 1.176, 12.707], [3.746, 3.082, 20.61], [1.312, 7.783, 9.913], [3.493, 7.03, 14.522], [2.781, 7.776, 12.079], [7.056, 1.966, 14.333], [6.273, 0.739, 17.382], [5.784, 1.168, 15.962], [10.513, 3.621, 16.004], [0.999, 6.907, 13.801], [2.243, 8.261, 16.873], [0.863, 7.66, 16.986], [2.368, 4.964, 16.134], [3.742, 0.608, 20.949], [4.015, 4.52, 20.273], [8.178, 5.489, 15.862], [3.746, 10.65, 17.505], [9.555, 3.648, 13.01], [4.054, 6.808, 18.246], [3.873, 1.514, 16.295], [8.6, 8.544, 15.752], [8.964, 10.741, 19.245], [4.846, 8.428, 16.393], [3.69, 5.014, 17.48], [3.622, 8.691, 17.983], [7.146, 5.116, 13.093], [5.985, 1.132, 18.809], [4.939, 5.574, 16.156], [4.66, 7.106, 15.455]]}, "run_times": ["melt and quench of 2 cells with the learned potential PET-MAD, 64 runs (177 atoms): 2,100 to 5,420 s each on 4 vCPUs (AMD EPYC, Intel Xeon).", "r²SCAN relaxation, 127 runs (177 atoms): 115 to 738 s each on 16 vCPUs (AMD EPYC, Intel Xeon).", "HSE06 single point, 4 runs (177 atoms): 435 to 541 s each on 16 vCPUs (AMD EPYC)."]}